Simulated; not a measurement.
{"formula": "AgInTeS", "space_group": "Cc", "property": "spontaneous polarisation and its reversal", "method": {"name": "r²SCAN+rVV10, with a search for a non-polar structure from which the Berry phase could be followed, at 0 K", "program": "The DFT code, with our own scripts for that search", "known_error": "The error of these figures isn't known, since our tests against measurement counted no such run."}, "notes": ["Of five far references that were found, DFT was given only the two that a learned potential, PET-OMat, chose after relaxing each itself. No value here is the potential's.", "References were sought only in the crystal's primitive cell. An antipolar order that needs a larger cell wasn't tried, and could lie far lower, even below the crystal.", "The search can miss a real ferroelectric, as in our tests it did NaNO₂, which reverses by turning its groups.", "The values leave out spin–orbit coupling.", "The remaining notes are on the crystal's structure and ground state.", "r²SCAN+rVV10 puts Cu's and Ag's filled d levels too high, so such a compound's gap is typically 0.6 to 1.1 eV too narrow, and can close."], "caution": "Some of these results are doubtful; see the notes after them.", "structure": {"cell": {"a": 8.691, "b": 8.729, "c": 7.32, "beta": 124.99}, "sites": [["Ag", "4a", 0, 0.1568, 0], ["In", "4a", 0.0345, 0.3861, 0.5001], ["Te", "4a", 0.1433, 0.1172, 0.7469], ["S", "4a", 0.1464, 0.3856, 0.2531]], "relaxed_in": "r²SCAN+rVV10", "starting_structure": "a calculated one from the Open Quantum Materials Database"}, "values": {"spontaneous_polarisation_μC_per_cm2": null, "switching_barrier_upper_bound_meV_per_atom": null, "polar_well_depth_upper_bound_meV_per_atom": null, "ideal_switching_field_upper_bound_MV_per_cm": null}, "ground_state": {"method": "r²SCAN+rVV10", "program": "dft", "energy_above_hull_meV_per_atom": 34, "magnetic_order": "none"}, "notes_on_the_results": {"notes": ["This run failed a check, so its figures are only in these notes, as calculated, and aren't given as values. The non-polar structure that was found is so distant that, without a firm path to it, it says little of the polar well.", "No polarisation or barrier is given. The reference is a non-polar structure halfway to the reversed crystal, but it has no gap, or one under 0.15 eV, in r²SCAN+rVV10 (whose gaps are usually too narrow). Each atom is taken straight to a nearby place of its kind in the reversed copy, so routes on which a group turns far, and most on which layers slide, aren't tried.", "Relaxed with its symmetry held, the reference has space group C2/c, and came out 339 meV per atom above the crystal.", "With its own axes and origin, it has a = 8.038 Å, b = 7.567 Å, c = 7.769 Å and beta = 117.88°, with Ag at 4e (0, 0.2674, 0.25), In at 4e (0, 0.7153, 0.25), Te at 4a (0, 0, 0) and S at 4b (0, 0.5, 0).", "Another reference, in space group Imma, lies 346 meV per atom above the crystal. It gives no polarisation, since it has no gap, or one under 0.15 eV, in r²SCAN+rVV10 (whose gaps are usually too narrow).", "The reference lies so high that it says little of how firmly the crystal is polar, and no depth is given for the polar well.", "The search found only far references, which take a large shear, or a shift of over 1.2 Å for some atom or 0.56 Å as a root mean square. A real crystal may well not switch by so long a route."]}, "run_times": {"this_property": ["The learned potential PET-OMat, screening of polarisation-switching paths (8 atoms, 5 paths): 24 s on 4 vCPUs (AMD EPYC).", "r²SCAN+rVV10 relaxation, 6 runs (8 atoms): from 15 s (175 k-points, 6 steps) to 28 s (484 k-points, 6 steps) on 16 vCPUs (AMD EPYC), summing to 1.9 min.", "Together these used 32 vCPU-minutes."]}}